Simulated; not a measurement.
{"formula": "SrSi7N10", "space_group": "Pc", "property": "shifts of the vibrations at Γ with pressure", "method": {"name": "harmonic modes at Γ, from force constants by perturbation theory in r²SCAN, in cells with 2% less and more volume, with the shape and atoms relaxed", "program": "The DFT code, with our own scripts for the modes and their slopes", "known_error": "In our tests on 14 insulators without moments, half of 62 measured slopes, all under 10 cm⁻¹ per GPa, were met within 0.4, and nine in ten within 1.1."}, "notes": ["A Grüneisen parameter is −d ln ν/d ln V, and a slope is that times the frequency over the bulk modulus, both at zero pressure and 0 K.", "Under 50 cm⁻¹ neither a Grüneisen parameter nor a slope counts as a value, since a small error in the forces can change them much.", "In our tests, two codes' Grüneisen parameters differed by up to 0.15 for lines above 170 cm⁻¹, and mostly by up to 0.4 for those from 90 to 150, and none under 90 was compared. For a line near 90 cm⁻¹ that pressure softens fast, they were −5.9 and −4.4.", "Polar modes are taken at their transverse frequencies.", "The cell's angles change too, so the axes' changes needn't add up to the volume's.", "The remaining notes are on the crystal's structure and ground state.", "The gap in r²SCAN is typically 20 to 30% too narrow, by our tests."], "caution": "Some of these results are doubtful; see the notes after them.", "structure": {"cell": {"a": 6.835, "b": 6.729, "c": 9.61, "beta": 106.11}, "sites": [["Sr", "2a", 0.005, 0.0507, 0.0054], ["Si", "2a", 0.1015, 0.3761, 0.3556], ["Si", "2a", 0.2852, 0.3654, 0.6721], ["Si", "2a", 0.4121, 0.0258, 0.3372], ["Si", "2a", 0.467, 0.3708, 0.9773], ["Si", "2a", 0.5972, 0.0267, 0.649], ["Si", "2a", 0.6548, 0.3805, 0.2811], ["Si", "2a", 0.8419, 0.395, 0.5913], ["N", "2a", 0.0635, 0.3821, 0.532], ["N", "2a", 0.2037, 0.156, 0.3335], ["N", "2a", 0.2471, 0.416, 0.8405], ["N", "2a", 0.3827, 0.1317, 0.6879], ["N", "2a", 0.4524, 0.4619, 0.1411], ["N", "2a", 0.5043, 0.1175, 0.9931], ["N", "2a", 0.6319, 0.1298, 0.3006], ["N", "2a", 0.6644, 0.4986, 0.4406], ["N", "2a", 0.7952, 0.1659, 0.6437], ["N", "2a", 0.872, 0.422, 0.2263]], "relaxed_in": "r²SCAN", "starting_structure": "a calculated one from the Materials Project"}, "values": {"highest_mode_slope_cm-1_per_GPa": 6.6, "highest_mode_gruneisen_parameter": 0.9, "least_gruneisen_parameter_of_modes_from_50_cm-1": -1.5, "modes": [{"frequency_cm-1": 42, "symmetry": "A′", "allowed_in": "Raman and infrared", "gruneisen_parameter": null, "slope_cm-1_per_GPa": null, "kinetic_energy_and_motion": "Sr 78%"}, {"frequency_cm-1": 43, "symmetry": "A″", "allowed_in": "Raman and infrared", "gruneisen_parameter": null, "slope_cm-1_per_GPa": null, "kinetic_energy_and_motion": "Sr 98%"}, {"frequency_cm-1": 81, "symmetry": "A′", "allowed_in": "Raman and infrared", "gruneisen_parameter": -0.6, "slope_cm-1_per_GPa": -0.3, "kinetic_energy_and_motion": "Sr 80%"}, {"frequency_cm-1": 86, "symmetry": "A″", "allowed_in": "Raman and infrared", "gruneisen_parameter": 0.0, "slope_cm-1_per_GPa": 0.0, "kinetic_energy_and_motion": "Sr 95%"}, {"frequency_cm-1": 94, "symmetry": "A′", "allowed_in": "Raman and infrared", "gruneisen_parameter": -0.8, "slope_cm-1_per_GPa": -0.4, "kinetic_energy_and_motion": "Sr 93%"}, {"frequency_cm-1": 103, "symmetry": "A″", "allowed_in": "Raman and infrared", "gruneisen_parameter": -1.5, "slope_cm-1_per_GPa": -0.9, "kinetic_energy_and_motion": "Sr 76%"}, {"frequency_cm-1": 174, "symmetry": "A″", "allowed_in": "Raman and infrared", "gruneisen_parameter": -0.59, "slope_cm-1_per_GPa": -0.6, "kinetic_energy_and_motion": "N 60%, Si 38%"}, {"frequency_cm-1": 193, "symmetry": "A″", "allowed_in": "Raman and infrared", "gruneisen_parameter": -0.28, "slope_cm-1_per_GPa": -0.3, "kinetic_energy_and_motion": "N 53%, Si 45%"}, {"frequency_cm-1": 198, "symmetry": "A′", "allowed_in": "Raman and infrared", "gruneisen_parameter": -0.41, "slope_cm-1_per_GPa": -0.5, "kinetic_energy_and_motion": "N 55%, Si 43%"}, {"frequency_cm-1": 208, "symmetry": "A′", "allowed_in": "Raman and infrared", "gruneisen_parameter": -0.4, "slope_cm-1_per_GPa": -0.5, "kinetic_energy_and_motion": "N 63%, Si 37%"}, {"frequency_cm-1": 212, "symmetry": "A′", "allowed_in": "Raman and infrared", "gruneisen_parameter": -1.0, "slope_cm-1_per_GPa": -1.3, "kinetic_energy_and_motion": "N 64%, Si 35%"}, {"frequency_cm-1": 220, "symmetry": "A′", "allowed_in": "Raman and infrared", "gruneisen_parameter": -1.01, "slope_cm-1_per_GPa": -1.4, "kinetic_energy_and_motion": "N 63%, Si 37%"}, {"frequency_cm-1": 232, "symmetry": "A′", "allowed_in": "Raman and infrared", "gruneisen_parameter": 0.01, "slope_cm-1_per_GPa": 0.0, "kinetic_energy_and_motion": "N 54%, Si 45%"}, {"frequency_cm-1": 236, "symmetry": "A″", "allowed_in": "Raman and infrared", "gruneisen_parameter": -0.4, "slope_cm-1_per_GPa": -0.6, "kinetic_energy_and_motion": "N 80%, Si 19%"}, {"frequency_cm-1": 249, "symmetry": "A″", "allowed_in": "Raman and infrared", "gruneisen_parameter": -0.41, "slope_cm-1_per_GPa": -0.6, "kinetic_energy_and_motion": "N 60%, Si 39%"}, {"frequency_cm-1": 270, "symmetry": "A′", "allowed_in": "Raman and infrared", "gruneisen_parameter": 0.0, "slope_cm-1_per_GPa": 0.0, "kinetic_energy_and_motion": "N 66%, Si 34%"}, {"frequency_cm-1": 273, "symmetry": "A″", "allowed_in": "Raman and infrared", "gruneisen_parameter": -0.21, "slope_cm-1_per_GPa": -0.3, "kinetic_energy_and_motion": "N 59%, Si 40%"}, {"frequency_cm-1": 284, "symmetry": "A″", "allowed_in": "Raman and infrared", "gruneisen_parameter": -0.64, "slope_cm-1_per_GPa": -1.1, "kinetic_energy_and_motion": "N 67%, Si 32%"}, {"frequency_cm-1": 290, "symmetry": "A′", "allowed_in": "Raman and infrared", "gruneisen_parameter": -0.38, "slope_cm-1_per_GPa": -0.7, "kinetic_energy_and_motion": "N 56%, Si 43%"}, {"frequency_cm-1": 303, "symmetry": "A″", "allowed_in": "Raman and infrared", "gruneisen_parameter": 0.04, "slope_cm-1_per_GPa": 0.1, "kinetic_energy_and_motion": "Si 52%, N 47%"}, {"frequency_cm-1": 310, "symmetry": "A′", "allowed_in": "Raman and infrared", "gruneisen_parameter": -0.12, "slope_cm-1_per_GPa": -0.2, "kinetic_energy_and_motion": "N 69%, Si 31%"}, {"frequency_cm-1": 315, "symmetry": "A″", "allowed_in": "Raman and infrared", "gruneisen_parameter": -0.07, "slope_cm-1_per_GPa": -0.1, "kinetic_energy_and_motion": "Si 59%, N 41%"}, {"frequency_cm-1": 328, "symmetry": "A″", "allowed_in": "Raman and infrared", "gruneisen_parameter": 0.03, "slope_cm-1_per_GPa": 0.1, "kinetic_energy_and_motion": "N 54%, Si 46%"}, {"frequency_cm-1": 331, "symmetry": "A′", "allowed_in": "Raman and infrared", "gruneisen_parameter": -0.18, "slope_cm-1_per_GPa": -0.4, "kinetic_energy_and_motion": "Si 61%, N 39%"}, {"frequency_cm-1": 341, "symmetry": "A″", "allowed_in": "Raman and infrared", "gruneisen_parameter": -0.23, "slope_cm-1_per_GPa": -0.5, "kinetic_energy_and_motion": "N 57%, Si 43%"}, {"frequency_cm-1": 348, "symmetry": "A″", "allowed_in": "Raman and infrared", "gruneisen_parameter": 0.07, "slope_cm-1_per_GPa": 0.2, "kinetic_energy_and_motion": "Si 64%, N 36%"}, {"frequency_cm-1": 354, "symmetry": "A″", "allowed_in": "Raman and infrared", "gruneisen_parameter": 0.04, "slope_cm-1_per_GPa": 0.1, "kinetic_energy_and_motion": "Si 55%, N 45%"}, {"frequency_cm-1": 356, "symmetry": "A′", "allowed_in": "Raman and infrared", "gruneisen_parameter": 0.19, "slope_cm-1_per_GPa": 0.4, "kinetic_energy_and_motion": "N 58%, Si 42%"}, {"frequency_cm-1": 364, "symmetry": "A′", "allowed_in": "Raman and infrared", "gruneisen_parameter": -0.13, "slope_cm-1_per_GPa": -0.3, "kinetic_energy_and_motion": "N 62%, Si 38%"}, {"frequency_cm-1": 367, "symmetry": "A″", "allowed_in": "Raman and infrared", "gruneisen_parameter": 0.22, "slope_cm-1_per_GPa": 0.5, "kinetic_energy_and_motion": "Si 52%, N 48%"}, {"frequency_cm-1": 379, "symmetry": "A′", "allowed_in": "Raman and infrared", "gruneisen_parameter": 0.01, "slope_cm-1_per_GPa": 0.0, "kinetic_energy_and_motion": "Si 50%, N 50%"}, {"frequency_cm-1": 385, "symmetry": "A″", "allowed_in": "Raman and infrared", "gruneisen_parameter": 0.1, "slope_cm-1_per_GPa": 0.2, "kinetic_energy_and_motion": "Si 53%, N 47%"}, {"frequency_cm-1": 390, "symmetry": "A″", "allowed_in": "Raman and infrared", "gruneisen_parameter": 0.27, "slope_cm-1_per_GPa": 0.7, "kinetic_energy_and_motion": "N 56%, Si 44%"}, {"frequency_cm-1": 391, "symmetry": "A′", "allowed_in": "Raman and infrared", "gruneisen_parameter": 0.16, "slope_cm-1_per_GPa": 0.4, "kinetic_energy_and_motion": "Si 55%, N 45%"}, {"frequency_cm-1": 396, "symmetry": "A′", "allowed_in": "Raman and infrared", "gruneisen_parameter": 0.0, "slope_cm-1_per_GPa": 0.0, "kinetic_energy_and_motion": "N 59%, Si 41%"}, {"frequency_cm-1": 397, "symmetry": "A″", "allowed_in": "Raman and infrared", "gruneisen_parameter": -0.18, "slope_cm-1_per_GPa": -0.4, "kinetic_energy_and_motion": "N 64%, Si 36%"}, {"frequency_cm-1": 407, "symmetry": "A′", "allowed_in": "Raman and infrared", "gruneisen_parameter": 0.06, "slope_cm-1_per_GPa": 0.1, "kinetic_energy_and_motion": "Si 65%, N 35%"}, {"frequency_cm-1": 418, "symmetry": "A″", "allowed_in": "Raman and infrared", "gruneisen_parameter": 0.1, "slope_cm-1_per_GPa": 0.2, "kinetic_energy_and_motion": "N 64%, Si 36%"}, {"frequency_cm-1": 420, "symmetry": "A″", "allowed_in": "Raman and infrared", "gruneisen_parameter": -0.03, "slope_cm-1_per_GPa": -0.1, "kinetic_energy_and_motion": "N 51%, Si 48%"}, {"frequency_cm-1": 423, "symmetry": "A′", "allowed_in": "Raman and infrared", "gruneisen_parameter": 0.09, "slope_cm-1_per_GPa": 0.2, "kinetic_energy_and_motion": "Si 52%, N 48%"}, {"frequency_cm-1": 431, "symmetry": "A″", "allowed_in": "Raman and infrared", "gruneisen_parameter": 0.31, "slope_cm-1_per_GPa": 0.8, "kinetic_energy_and_motion": "Si 61%, N 39%"}, {"frequency_cm-1": 435, "symmetry": "A′", "allowed_in": "Raman and infrared", "gruneisen_parameter": 0.36, "slope_cm-1_per_GPa": 1.0, "kinetic_energy_and_motion": "N 68%, Si 31%"}, {"frequency_cm-1": 441, "symmetry": "A′", "allowed_in": "Raman and infrared", "gruneisen_parameter": 0.29, "slope_cm-1_per_GPa": 0.8, "kinetic_energy_and_motion": "N 58%, Si 42%"}, {"frequency_cm-1": 447, "symmetry": "A″", "allowed_in": "Raman and infrared", "gruneisen_parameter": 0.39, "slope_cm-1_per_GPa": 1.1, "kinetic_energy_and_motion": "N 62%, Si 38%"}, {"frequency_cm-1": 464, "symmetry": "A″", "allowed_in": "Raman and infrared", "gruneisen_parameter": 0.09, "slope_cm-1_per_GPa": 0.3, "kinetic_energy_and_motion": "Si 55%, N 45%"}, {"frequency_cm-1": 469, "symmetry": "A′", "allowed_in": "Raman and infrared", "gruneisen_parameter": 0.3, "slope_cm-1_per_GPa": 0.9, "kinetic_energy_and_motion": "Si 60%, N 40%"}, {"frequency_cm-1": 475, "symmetry": "A′", "allowed_in": "Raman and infrared", "gruneisen_parameter": 0.31, "slope_cm-1_per_GPa": 0.9, "kinetic_energy_and_motion": "N 58%, Si 42%"}, {"frequency_cm-1": 476, "symmetry": "A″", "allowed_in": "Raman and infrared", "gruneisen_parameter": 0.29, "slope_cm-1_per_GPa": 0.8, "kinetic_energy_and_motion": "N 53%, Si 47%"}, {"frequency_cm-1": 493, "symmetry": "A′", "allowed_in": "Raman and infrared", "gruneisen_parameter": 0.37, "slope_cm-1_per_GPa": 1.1, "kinetic_energy_and_motion": "N 57%, Si 43%"}, {"frequency_cm-1": 495, "symmetry": "A″", "allowed_in": "Raman and infrared", "gruneisen_parameter": 0.76, "slope_cm-1_per_GPa": 2.3, "kinetic_energy_and_motion": "N 57%, Si 43%"}, {"frequency_cm-1": 515, "symmetry": "A′", "allowed_in": "Raman and infrared", "gruneisen_parameter": 0.41, "slope_cm-1_per_GPa": 1.3, "kinetic_energy_and_motion": "N 57%, Si 43%"}, {"frequency_cm-1": 535, "symmetry": "A″", "allowed_in": "Raman and infrared", "gruneisen_parameter": 0.76, "slope_cm-1_per_GPa": 2.5, "kinetic_energy_and_motion": "N 68%, Si 32%"}, {"frequency_cm-1": 539, "symmetry": "A′", "allowed_in": "Raman and infrared", "gruneisen_parameter": 0.66, "slope_cm-1_per_GPa": 2.2, "kinetic_energy_and_motion": "Si 62%, N 38%"}, {"frequency_cm-1": 552, "symmetry": "A″", "allowed_in": "Raman and infrared", "gruneisen_parameter": 0.87, "slope_cm-1_per_GPa": 2.9, "kinetic_energy_and_motion": "Si 65%, N 35%"}, {"frequency_cm-1": 595, "symmetry": "A′", "allowed_in": "Raman and infrared", "gruneisen_parameter": 0.63, "slope_cm-1_per_GPa": 2.3, "kinetic_energy_and_motion": "Si 69%, N 31%"}, {"frequency_cm-1": 609, "symmetry": "A″", "allowed_in": "Raman and infrared", "gruneisen_parameter": 0.89, "slope_cm-1_per_GPa": 3.3, "kinetic_energy_and_motion": "Si 70%, N 30%"}, {"frequency_cm-1": 626, "symmetry": "A′", "allowed_in": "Raman and infrared", "gruneisen_parameter": 0.76, "slope_cm-1_per_GPa": 2.9, "kinetic_energy_and_motion": "Si 56%, N 43%"}, {"frequency_cm-1": 633, "symmetry": "A″", "allowed_in": "Raman and infrared", "gruneisen_parameter": 0.72, "slope_cm-1_per_GPa": 2.8, "kinetic_energy_and_motion": "Si 65%, N 35%"}, {"frequency_cm-1": 640, "symmetry": "A′", "allowed_in": "Raman and infrared", "gruneisen_parameter": 0.81, "slope_cm-1_per_GPa": 3.1, "kinetic_energy_and_motion": "Si 67%, N 33%"}, {"frequency_cm-1": 654, "symmetry": "A′", "allowed_in": "Raman and infrared", "gruneisen_parameter": 0.69, "slope_cm-1_per_GPa": 2.8, "kinetic_energy_and_motion": "Si 79%, N 21%"}, {"frequency_cm-1": 659, "symmetry": "A″", "allowed_in": "Raman and infrared", "gruneisen_parameter": 0.71, "slope_cm-1_per_GPa": 2.8, "kinetic_energy_and_motion": "Si 62%, N 38%"}, {"frequency_cm-1": 672, "symmetry": "A′", "allowed_in": "Raman and infrared", "gruneisen_parameter": 0.84, "slope_cm-1_per_GPa": 3.4, "kinetic_energy_and_motion": "Si 70%, N 30%"}, {"frequency_cm-1": 683, "symmetry": "A″", "allowed_in": "Raman and infrared", "gruneisen_parameter": 0.61, "slope_cm-1_per_GPa": 2.5, "kinetic_energy_and_motion": "Si 89%"}, {"frequency_cm-1": 694, "symmetry": "A′", "allowed_in": "Raman and infrared", "gruneisen_parameter": 0.76, "slope_cm-1_per_GPa": 3.2, "kinetic_energy_and_motion": "Si 82%, N 18%"}, {"frequency_cm-1": 702, "symmetry": "A″", "allowed_in": "Raman and infrared", "gruneisen_parameter": 0.71, "slope_cm-1_per_GPa": 3.0, "kinetic_energy_and_motion": "Si 87%"}, {"frequency_cm-1": 721, "symmetry": "A′", "allowed_in": "Raman and infrared", "gruneisen_parameter": 0.85, "slope_cm-1_per_GPa": 3.7, "kinetic_energy_and_motion": "Si 71%, N 29%"}, {"frequency_cm-1": 721, "symmetry": "A″", "allowed_in": "Raman and infrared", "gruneisen_parameter": 0.93, "slope_cm-1_per_GPa": 4.1, "kinetic_energy_and_motion": "Si 62%, N 38%"}, {"frequency_cm-1": 733, "symmetry": "A″", "allowed_in": "Raman and infrared", "gruneisen_parameter": 0.85, "slope_cm-1_per_GPa": 3.8, "kinetic_energy_and_motion": "N 73%, Si 27%; stretches Si–N"}, {"frequency_cm-1": 742, "symmetry": "A′", "allowed_in": "Raman and infrared", "gruneisen_parameter": 0.8, "slope_cm-1_per_GPa": 3.6, "kinetic_energy_and_motion": "N 54%, Si 46%; stretches Si–N"}, {"frequency_cm-1": 755, "symmetry": "A′", "allowed_in": "Raman and infrared", "gruneisen_parameter": 0.91, "slope_cm-1_per_GPa": 4.2, "kinetic_energy_and_motion": "Si 76%, N 24%"}, {"frequency_cm-1": 766, "symmetry": "A″", "allowed_in": "Raman and infrared", "gruneisen_parameter": 0.92, "slope_cm-1_per_GPa": 4.3, "kinetic_energy_and_motion": "Si 79%, N 20%"}, {"frequency_cm-1": 786, "symmetry": "A′", "allowed_in": "Raman and infrared", "gruneisen_parameter": 0.88, "slope_cm-1_per_GPa": 4.2, "kinetic_energy_and_motion": "N 65%, Si 35%; stretches Si–N"}, {"frequency_cm-1": 826, "symmetry": "A″", "allowed_in": "Raman and infrared", "gruneisen_parameter": 0.91, "slope_cm-1_per_GPa": 4.6, "kinetic_energy_and_motion": "N 65%, Si 35%; stretches Si–N"}, {"frequency_cm-1": 834, "symmetry": "A′", "allowed_in": "Raman and infrared", "gruneisen_parameter": 1.59, "slope_cm-1_per_GPa": 8.1, "kinetic_energy_and_motion": "N 73%, Si 27%; stretches Si–N"}, {"frequency_cm-1": 846, "symmetry": "A″", "allowed_in": "Raman and infrared", "gruneisen_parameter": 1.51, "slope_cm-1_per_GPa": 7.8, "kinetic_energy_and_motion": "N 82%, Si 18%; stretches Si–N"}, {"frequency_cm-1": 852, "symmetry": "A″", "allowed_in": "Raman and infrared", "gruneisen_parameter": 1.18, "slope_cm-1_per_GPa": 6.1, "kinetic_energy_and_motion": "N 78%, Si 22%; stretches Si–N"}, {"frequency_cm-1": 853, "symmetry": "A′", "allowed_in": "Raman and infrared", "gruneisen_parameter": 1.13, "slope_cm-1_per_GPa": 5.9, "kinetic_energy_and_motion": "N 77%, Si 23%; stretches Si–N"}, {"frequency_cm-1": 865, "symmetry": "A′", "allowed_in": "Raman and infrared", "gruneisen_parameter": 1.13, "slope_cm-1_per_GPa": 6.0, "kinetic_energy_and_motion": "N 77%, Si 23%; stretches Si–N"}, {"frequency_cm-1": 867, "symmetry": "A″", "allowed_in": "Raman and infrared", "gruneisen_parameter": 1.21, "slope_cm-1_per_GPa": 6.4, "kinetic_energy_and_motion": "N 73%, Si 27%; stretches Si–N"}, {"frequency_cm-1": 873, "symmetry": "A″", "allowed_in": "Raman and infrared", "gruneisen_parameter": 1.2, "slope_cm-1_per_GPa": 6.4, "kinetic_energy_and_motion": "N 77%, Si 23%; stretches Si–N"}, {"frequency_cm-1": 874, "symmetry": "A′", "allowed_in": "Raman and infrared", "gruneisen_parameter": 1.02, "slope_cm-1_per_GPa": 5.4, "kinetic_energy_and_motion": "N 81%, Si 19%; stretches Si–N"}, {"frequency_cm-1": 892, "symmetry": "A′", "allowed_in": "Raman and infrared", "gruneisen_parameter": 1.15, "slope_cm-1_per_GPa": 6.2, "kinetic_energy_and_motion": "N 79%, Si 21%; stretches Si–N"}, {"frequency_cm-1": 904, "symmetry": "A′", "allowed_in": "Raman and infrared", "gruneisen_parameter": 1.22, "slope_cm-1_per_GPa": 6.7, "kinetic_energy_and_motion": "N 83%, Si 17%; stretches Si–N"}, {"frequency_cm-1": 907, "symmetry": "A″", "allowed_in": "Raman and infrared", "gruneisen_parameter": 1.07, "slope_cm-1_per_GPa": 5.9, "kinetic_energy_and_motion": "N 77%, Si 23%; stretches Si–N"}, {"frequency_cm-1": 914, "symmetry": "A′", "allowed_in": "Raman and infrared", "gruneisen_parameter": 1.11, "slope_cm-1_per_GPa": 6.2, "kinetic_energy_and_motion": "N 80%, Si 20%; stretches Si–N"}, {"frequency_cm-1": 918, "symmetry": "A″", "allowed_in": "Raman and infrared", "gruneisen_parameter": 1.05, "slope_cm-1_per_GPa": 5.9, "kinetic_energy_and_motion": "N 82%, Si 18%; stretches Si–N"}, {"frequency_cm-1": 936, "symmetry": "A′", "allowed_in": "Raman and infrared", "gruneisen_parameter": 1.26, "slope_cm-1_per_GPa": 7.2, "kinetic_energy_and_motion": "N 83%, Si 17%; stretches Si–N"}, {"frequency_cm-1": 942, "symmetry": "A″", "allowed_in": "Raman and infrared", "gruneisen_parameter": 1.11, "slope_cm-1_per_GPa": 6.4, "kinetic_energy_and_motion": "N 82%, Si 18%; stretches Si–N"}, {"frequency_cm-1": 953, "symmetry": "A″", "allowed_in": "Raman and infrared", "gruneisen_parameter": 1.14, "slope_cm-1_per_GPa": 6.6, "kinetic_energy_and_motion": "N 79%, Si 21%; stretches Si–N"}, {"frequency_cm-1": 956, "symmetry": "A′", "allowed_in": "Raman and infrared", "gruneisen_parameter": 1.21, "slope_cm-1_per_GPa": 7.0, "kinetic_energy_and_motion": "N 81%, Si 19%; stretches Si–N"}, {"frequency_cm-1": 963, "symmetry": "A′", "allowed_in": "Raman and infrared", "gruneisen_parameter": 1.05, "slope_cm-1_per_GPa": 6.1, "kinetic_energy_and_motion": "N 80%, Si 20%; stretches Si–N"}, {"frequency_cm-1": 974, "symmetry": "A″", "allowed_in": "Raman and infrared", "gruneisen_parameter": 1.12, "slope_cm-1_per_GPa": 6.7, "kinetic_energy_and_motion": "N 81%, Si 19%; stretches Si–N"}, {"frequency_cm-1": 977, "symmetry": "A″", "allowed_in": "Raman and infrared", "gruneisen_parameter": 1.07, "slope_cm-1_per_GPa": 6.4, "kinetic_energy_and_motion": "N 85%; stretches Si–N"}, {"frequency_cm-1": 983, "symmetry": "A′", "allowed_in": "Raman and infrared", "gruneisen_parameter": 0.95, "slope_cm-1_per_GPa": 5.7, "kinetic_energy_and_motion": "N 82%, Si 18%; stretches Si–N"}, {"frequency_cm-1": 1018, "symmetry": "A″", "allowed_in": "Raman and infrared", "gruneisen_parameter": 0.91, "slope_cm-1_per_GPa": 5.7, "kinetic_energy_and_motion": "N 77%, Si 23%; stretches Si–N"}, {"frequency_cm-1": 1019, "symmetry": "A′", "allowed_in": "Raman and infrared", "gruneisen_parameter": 1.05, "slope_cm-1_per_GPa": 6.5, "kinetic_energy_and_motion": "N 87%; stretches Si–N"}, {"frequency_cm-1": 1040, "symmetry": "A″", "allowed_in": "Raman and infrared", "gruneisen_parameter": 1.0, "slope_cm-1_per_GPa": 6.4, "kinetic_energy_and_motion": "N 74%, Si 26%; stretches Si–N"}, {"frequency_cm-1": 1046, "symmetry": "A′", "allowed_in": "Raman and infrared", "gruneisen_parameter": 0.9, "slope_cm-1_per_GPa": 5.8, "kinetic_energy_and_motion": "N 85%; stretches Si–N"}, {"frequency_cm-1": 1075, "symmetry": "A″", "allowed_in": "Raman and infrared", "gruneisen_parameter": 0.89, "slope_cm-1_per_GPa": 5.8, "kinetic_energy_and_motion": "N 82%, Si 18%; stretches Si–N"}, {"frequency_cm-1": 1099, "symmetry": "A′", "allowed_in": "Raman and infrared", "gruneisen_parameter": 0.95, "slope_cm-1_per_GPa": 6.3, "kinetic_energy_and_motion": "N 86%; stretches Si–N"}, {"frequency_cm-1": 1101, "symmetry": "A″", "allowed_in": "Raman and infrared", "gruneisen_parameter": 0.9, "slope_cm-1_per_GPa": 6.1, "kinetic_energy_and_motion": "N 87%; stretches Si–N"}, {"frequency_cm-1": 1129, "symmetry": "A′", "allowed_in": "Raman and infrared", "gruneisen_parameter": 0.94, "slope_cm-1_per_GPa": 6.5, "kinetic_energy_and_motion": "N 84%, Si 16%; stretches Si–N"}, {"frequency_cm-1": 1150, "symmetry": "A″", "allowed_in": "Raman and infrared", "gruneisen_parameter": 0.77, "slope_cm-1_per_GPa": 5.4, "kinetic_energy_and_motion": "N 81%, Si 19%; stretches Si–N"}, {"frequency_cm-1": 1163, "symmetry": "A″", "allowed_in": "Raman and infrared", "gruneisen_parameter": 1.07, "slope_cm-1_per_GPa": 7.6, "kinetic_energy_and_motion": "N 82%, Si 18%; stretches Si–N"}, {"frequency_cm-1": 1189, "symmetry": "A′", "allowed_in": "Raman and infrared", "gruneisen_parameter": 0.9, "slope_cm-1_per_GPa": 6.6, "kinetic_energy_and_motion": "N 80%, Si 20%; stretches Si–N"}], "bulk_modulus_GPa": 164, "percent_change_of_axes_for_1_percent_of_volume": {"a": 0.3, "b": 0.34, "c": 0.31}}, "ground_state": {"method": "r²SCAN", "program": "dft", "energy_above_hull_meV_per_atom": 16, "magnetic_order": "none"}, "notes_on_the_results": {"notes": ["The lines at 42 and 43 cm⁻¹ move too unevenly on the two sides to have a single slope. Squeezing and stretching give Grüneisen parameters of 4.84 and −3.07 at 42 cm⁻¹; 3.90 and −4.23 at 43 cm⁻¹. Any other figure for such a line is the mean of the two sides', and counts as no value.", "A separate calculation of its harmonic spectrum, by frozen waves, found no imaginary mode at its own wavevectors."]}, "run_times": {"this_property": ["r²SCAN relaxation in a fixed cell, 7 runs (36 atoms, 90 k-points): from 34 s (4 steps) to 76 s (6 steps) on 16 vCPUs (AMD EPYC), summing to 6.2 min.", "r²SCAN DFPT Γ-point phonons with their ground state, 3 runs (36 atoms, 24 k-points): 2.0 to 2.8 min each on 16 vCPUs (Intel Xeon), summing to 7.4 min.", "Together these used 3.6 vCPU-hours."]}}